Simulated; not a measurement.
{"formula": "SrCo2Si2", "space_group": "I4/mmm", "property": "thermal expansion", "method": {"name": "the quasi-harmonic approximation to first order (Grüneisen's relation), by finite displacements in r²SCAN", "program": "The DFT code for the forces and stresses, with our own scripts for the phonons and their sums", "known_error": "In our test of r²SCAN on 24 metals, mostly elements, the mean coefficient near 300 K was typically 10% from the measured one, and nine in ten were within 27%, while along an axis r²SCAN and PBEsol differed by up to 7 × 10⁻⁶/K in seven metals, and by 17 in a layered one."}, "notes": ["The phonons are frozen waves at 5 special wavevectors, in supercells of up to 20 atoms, with the crystal pulled and pushed by up to 0.8%.", "The modes and the stiffness are kept as at 0 K, so above 300 K a real crystal's coefficient usually rises further than these do.", "The full quasi-harmonic approximation, which lets the crystal soften as it swells and here, as a simplification, takes each frequency as a straight line in the strain, is no surer than the first order.", "The listed modes are at the volume of 0 K, and their Grüneisen parameters are for pressure from all sides. A single mode's is less sure than a group's, above all at a low frequency.", "In a metal the axes are much less sure than their mean.", "Left out are defects, melting and other changes of phase, and any anharmonicity beyond the modes' shift with strain.", "A mean coefficient is over the directions, and at one temperature unless a range is named. The bulk moduli are Reuss's bound. Those at 0 and 300 K are the static lattice's at those temperatures' volumes, so they have only the softening that comes from swelling. The modes are grouped by frequency, and their Grüneisen parameters are weighted by heat capacity. Those, the thermal pressures and any compliances are at the volume of 0 K with zero-point motion, and the mean coefficient is the thermal pressure over three times the modulus there.", "Wavevectors q are in the reciprocal axes of the conventional cell."], "structure": {"cell": {"a": 3.906, "c": 10.832}, "sites": [["Sr", "2a", 0, 0, 0], ["Co", "4d", 0, 0.5, 0.25], ["Si", "4e", 0, 0, 0.3516]], "relaxed_in": "r²SCAN", "starting_structure": "a calculated one from the Materials Project"}, "values": {"mean_linear_expansion_at_300_K_1e-6_per_K": 9.8, "expansion_by_axis_at_300_K_1e-6_per_K": {"a": 10.1, "b": 10.1, "c": 9.1}, "thermal_pressure_by_axis_at_300_K_MPa_per_K": {"a": 3.1, "b": 3.1, "c": 1.7}, "compliances_at_0_K_per_TPa": {"S11 + S12": 5.31, "S13": -3.71, "S33": 19.0}, "mean_linear_expansion_by_temperature_1e-6_per_K": {"100 K": 5.9, "200 K": 8.8, "300 K": 9.8, "400 K": 10.2, "500 K": 10.4, "700 K": 10.6, "1000 K": 10.7, "1300 K": 10.8}, "mean_linear_expansion_from_300_to_1000_K_1e-6_per_K": 10.5, "fully_quasi_harmonic_expansion_at_300_K_1e-6_per_K": 10.3, "electrons_part_of_expansion_1e-6_per_K": 0.1, "mean_gruneisen_parameter_at_300_K": 0.9, "mean_frequency_by_third_of_the_modes_cm-1": {"lowest": 125, "middle": 232, "highest": 377}, "gruneisen_parameter_by_third_of_the_modes": {"lowest": 1.3, "middle": 0.8, "highest": 0.5}, "part_of_mean_expansion_by_third_of_the_modes_1e-6_per_K": {"lowest": 5.2, "middle": 3.0, "highest": 1.5}, "thermal_pressure_at_300_K_MPa_per_K": 2.0, "zero_point_swelling_percent_of_volume": 0.46, "volume_at_300_K_Å3_per_atom": 16.7, "density_at_300_K_g_per_cm3": 5.2, "static_bulk_modulus_GPa": 69, "bulk_modulus_at_0_K_GPa": 68, "bulk_modulus_at_300_K_GPa": 66, "heat_capacity_at_constant_pressure_at_300_K_J_per_K_mol_atoms": 22.4, "specific_heat_at_300_K_J_per_g_K": 0.427, "electrons_part_of_heat_capacity_J_per_K_mol_atoms": 0.3, "calculated_wavevectors": [{"at": "q = (0, 0, 1)", "percent_of_zone": 12.5, "modes_as_cm-1_and_gruneisen_parameter": [[83, 1.9], [103, 2.6], [103, 2.6], [116, 2.0], [116, 2.0], [137, 2.3], [208, 0.68], [208, 0.68], [227, 0.84], [334, 0.39], [340, 0.75], [388, 0.56], [388, 0.56], [395, 0.47], [395, 0.47]]}, {"at": "q = (1/4, 0, 3/4)", "percent_of_zone": 25.0, "modes_as_cm-1_and_gruneisen_parameter": [[52, -0.9], [110, 2.0], [115, 1.8], [137, 2.1], [150, 2.0], [171, 1.72], [195, 0.74], [217, 0.43], [221, 0.78], [328, 0.63], [341, 0.55], [384, 0.41], [390, 0.51], [391, 0.48], [393, 0.49]]}, {"at": "q = (1/2, 0, 1/2)", "percent_of_zone": 25.0, "modes_as_cm-1_and_gruneisen_parameter": [[94, -0.9], [123, 2.5], [128, 1.9], [144, 1.3], [161, 0.9], [171, 1.99], [172, 1.2], [232, 0.51], [235, 0.56], [338, 0.36], [341, 0.7], [370, 0.32], [379, 0.5], [389, 0.45], [393, 0.53]]}, {"at": "q = (1/2, 1/4, 1/4)", "percent_of_zone": 25.0, "modes_as_cm-1_and_gruneisen_parameter": [[103, -1.2], [129, 1.9], [130, 1.7], [155, 1.5], [163, 1.3], [184, 1.02], [186, 1.19], [234, 0.46], [235, 0.5], [341, 0.31], [346, 0.68], [372, 0.38], [377, 0.51], [386, 0.39], [391, 0.46]]}, {"at": "q = (1/2, 1/2, 0)", "percent_of_zone": 12.5, "modes_as_cm-1_and_gruneisen_parameter": [[129, 2.0], [133, 1.1], [140, 1.2], [158, -0.3], [176, 1.19], [179, 0.74], [185, 1.34], [247, 0.34], [247, 0.35], [350, 0.26], [354, 0.66], [369, 0.51], [371, 0.52], [380, 0.31], [389, 0.43]]}]}, "ground_state": {"method": "r²SCAN", "program": "dft", "energy_above_hull_meV_per_atom": 0, "magnetic_order": "none"}, "notes_on_the_results": {"notes": ["As a check, a set that samples the zone more coarsely (one special wavevector, in a supercell of 20 atoms) gives a mean coefficient of 9.2 × 10⁻⁶/K and a mean Grüneisen parameter of 0.85, both at 300 K. Along an axis the two sets' coefficients differ by up to 1.8 × 10⁻⁶/K. Both sets were chosen by the learned potentials PET-OMAD and PET-MAD, which give 15.1 and 10.0 × 10⁻⁶/K for the mean coefficient at 300 K, on structures that the potentials relaxed and DFT didn't.", "In the coarser set of wavevectors, the Grüneisen parameters of the groups of modes differ by up to 0.24, and their mean frequencies by up to 5%.", "Modes with a negative Grüneisen parameter cancel 6% of what the rest adds to the mean coefficient. In the coarser set that share is 11%.", "In DFT the crystal has no imaginary mode at the wavevectors that were calculated for these numbers, near the volume that zero-point motion gives it. The electrons are smeared by 0.25 eV, which can hide an instability that comes from states near the Fermi level. The crystal is stable throughout the zone in the learned potentials PET-OMAD, PET-MAD and PET-OMat, on structures that the potentials relaxed and DFT didn't.", "A separate calculation of its harmonic spectrum, by frozen waves, found no imaginary mode at its own wavevectors."]}, "run_times": {"this_property": ["The learned potential PET-OMAD, relaxation, and quasi-harmonic phonons in supercells (5-atom unit cell): 37 s on 4 vCPUs (AMD EPYC).", "The learned potential PET-MAD, relaxation, and quasi-harmonic phonons in supercells (5-atom unit cell): 51 s on 4 vCPUs (AMD EPYC).", "The learned potential PET-OMat, relaxation, and quasi-harmonic phonons in supercells (5-atom unit cell): 37 s on 4 vCPUs (AMD EPYC).", "r²SCAN single point, 12 runs (5 atoms, 1,125 k-points): 9 to 14 s each on 4 vCPUs (Intel Xeon), summing to 2.2 min.", "r²SCAN single point, 44 runs (20 atoms): from 13 s (96 k-points) to 60 s (108 k-points, 531 eV cutoff) on 16 vCPUs, summing to 21 min.", "r²SCAN single point, 64 runs: from 28 s (10 atoms, 180 k-points) to 4.8 min (20 atoms, 96 k-points) on 4 vCPUs (Intel Xeon), summing to 2.1 h.", "Together these used 14 vCPU-hours."]}}